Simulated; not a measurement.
{"formula": "KH", "space_group": "Fm-3m", "property": "point defect", "of": {"defect": "H vacancy"}, "method": {"name": "HSE06 supercell at one k-point, with the atoms held where r²SCAN left them after a search in PBEsol, and corrected for its size", "program": "VASP 6.6.1, with our DFT code for the band gap and the permittivities, and pydefect 0.10.1 for the correction", "known_error": "Seven anion vacancies' levels were 0.5 eV from measured ones on average."}, "notes": ["Charges from +1 to −1 were calculated, in a supercell of 54 atoms whose images lie 12.0 Å apart. There, at one mean-value k-point, away from Γ, VASP relaxed six defect structures with PBEsol, and then, with r²SCAN, the best at each charge that the defect held. A relaxation stops, often at its first step in the second functional, once it is predicted to gain under 4 meV more in the first or 8 meV in the second, and that gain is counted. One that runs out of steps may have up to 50 meV left. The size correction (after Kumagai and Oba) uses a static permittivity of 7.1.", "The remaining notes are on the crystal's structure and ground state.", "The gap in r²SCAN is typically 20 to 30% too narrow, by our tests."], "caution": "Some of these results are doubtful; see the notes after them.", "values": {"host_band_gap_eV": 4.5, "stable_charges": [1, 0, -1], "transition_levels": [{"charges": "+1/0", "above_valence_band_eV": 2.87, "below_conduction_band_eV": 1.63}, {"charges": "0/-1", "above_valence_band_eV": 4.31, "below_conduction_band_eV": 0.19}]}, "structure": {"cell": {"a": 5.658}, "sites": [["K", "4a", 0, 0, 0], ["H", "4b", 0.5, 0.5, 0.5]], "relaxed_in": "r²SCAN", "starting_structure": "a measured one from the Crystallography Open Database"}, "ground_state": {"method": "r²SCAN", "program": "our DFT code", "energy_above_hull_meV_per_atom": 0, "magnetic_order": "none"}, "repeats": [{"of": "the study of a defect in HSE06", "report": ["Our DFT code repeated one HSE06 run for each charge that counts, on the structure that was picked from VASP's runs, with its own PAW files. Counting from the valence-band top, it has (+1/0) at 2.90 eV (2.87 eV); (0/−1) at 4.32 eV (4.31 eV). VASP's values are in brackets. The gap, the step from the supercell's k-point to the true valence-band top and the permittivity weren't repeated. Our DFT code's orbitals weren't examined, so VASP's runs decide which states count."], "run_times": {"this_calculation": ["Our DFT code, HSE06 single point, 4 runs (1 k-point): from 29 s (53 atoms, charged cell) to 57 s (53 atoms, spin-polarised) on 16 vCPUs (AMD EPYC), summing to 2.5 min.", "pydefect, finite-size charge corrections, 2 runs: 2 s each on 4 vCPUs (Intel Xeon).", "Our DFT code, r²SCAN single point with band energies (2 atoms, 7×7×7 k-mesh, bands at 26 k-points): 3 s on 4 vCPUs (Intel Xeon).", "Together these used 40 vCPU-minutes."]}}], "notes_on_the_results": {"notes": ["VASP then ran HSE06 on three of the defect's structures and on the perfect cell, with the atoms held. Those are the states that were stable in r²SCAN or might become so, and the hybrid hasn't tested any other charge. The valence-band top is the perfect cell's highest level, moved by r²SCAN's step from its k-point to the true top, and the gap of 4.5 eV is HSE06's by our DFT code.", "As the Fermi level rises through the gap, the defect's charge goes from +1 to 0, then −1. (+1/0) lies 2.87 eV above the valence-band top and 1.63 eV below the conduction-band bottom. (0/−1) lies 4.31 eV above the valence-band top and 0.19 eV below the conduction-band bottom.", "Counting from the valence-band top, the study from r²SCAN's energies, in the same gap, has (+1/0) at 2.79 eV; (0/−1) at 4.38 eV.", "At a charge of +1, its 6 nearest K (at first 2.83 Å away) move about 0.2 Å outwards. At a charge of 0, with one unpaired electron and 86% of the atoms' spin on six K, its 6 nearest K (at first 2.83 Å away) move about 0.1 Å outwards. At a charge of −1, its 6 nearest K (at first 2.83 Å away) move about 0.05 Å outwards.", "HSE06 often makes so wide a gap too narrow, by a few tenths of an eV or, in the widest, by over 2 eV, so levels may lie further from one edge or both than is given, and one just inside the true gap may be missed.", "The remaining notes are on the crystal's structure and ground state.", "Learned potentials relaxed some other structures of this formula and put them higher, and DFT didn't calculate them, so one may still be lower."]}, "run_times": {"this_property": ["Our DFT code, r²SCAN single point, 2 runs (2 atoms): 2 s (9×9×9 k-mesh) and 4 s (6×6×6 k-mesh) on 4 vCPUs.", "Our DFT code, HSE06 single point with band energies (2 atoms, 5×5×5 k-mesh, bands at 1 k-point): 2 s on 16 vCPUs (Intel Xeon).", "Our DFT code, r²SCAN single point with band energies (2 atoms, 7×7×7 k-mesh, bands at 4 k-points): 6 s on 4 vCPUs (Intel Xeon).", "Our DFT code, r²SCAN DFPT Γ-point phonons, permittivity and Born charges with their ground state (2 atoms, 6×6×6 k-mesh, further k-points of its own for the field's response): 10 s on 4 vCPUs (Intel Xeon).", "pydefect, finite-size charge corrections, 7 runs: 2 to 3 s each on 4 vCPUs (AMD EPYC), summing to 18 s.", "Its runs, timed or not, include those on the perfect crystal, and the semilocal search for the defect's structures."]}}